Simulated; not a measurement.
{"formula": "CuNi2AsO6", "space_group": "R3", "property": "relaxed structure and formation energy", "method": {"name": "r²SCAN+U (U = 2.4 eV on Ni)", "program": "dft", "known_error": "On oxides and halides with a U in our tests, it missed measured formation enthalpies by 0.03 eV per atom and volumes by 1% on average. Its competing phases and elements may have used any of our builds. Put on one zero, their energies agreed within 0.13 meV per atom in nine of ten, but about one magnetic run in fifty ended in another state."}, "notes": ["A learned potential took the relaxation's first steps, and DFT finished it. No distortion of lower symmetry was looked for, except any that an order of spins or orbitals brings, so the crystal may be unstable against one.", "The hull is built from a list of measured and predicted phases of these elements, in the same method. Most of those were relaxed by a learned potential and then loosely by DFT, which in a few left the potential's cell as it was.", "The energies of the metals with a U, and of O₂, F₂ and Cl₂, each have a shift that is fitted to measured formation enthalpies.", "A label such as Ni1 counts that element's sites, in the structure's order.", "The formation energy is relative to fcc Cu, Ni's fitted energy, black As (not its usual form) and O₂'s fitted energy.", "Our list of phases has no other structure of this formula, so none was compared.", "r²SCAN binds monovalent Cu in oxides too weakly against divalent Cu and the metal, by about 0.1 eV for each Cu atom in our test against measurement. So it makes Cu₂O unstable against CuO and Cu, though the real one is stable.", "Its gap is called direct or indirect in the zone of the magnetic cell, which is twice as large as the crystal's primitive cell and folds its bands.", "r²SCAN+U can choose the wrong magnetic order, or give one to a crystal that really has none."], "caution": "Some of these results are doubtful; see the notes after them.", "structure": {"cell": {"a": 4.969, "c": 13.418}, "sites": [["Cu", "3a", 0, 0, 0], ["Ni", "3a", 0, 0, 0.2027], ["Ni", "3a", 0, 0, 0.7102], ["As", "3a", 0, 0, 0.5066], ["O", "9b", 0.0107, 0.7124, 0.5994], ["O", "9b", 0.0356, 0.3349, 0.1075]], "relaxed_in": "r²SCAN+U (U = 2.4 eV on Ni)", "before_relaxation": {"source": "a calculated one from the Alexandria database", "space_group": "P1", "cell": {"a": 4.897, "b": 5.088, "c": 5.224, "alpha": 63.78, "beta": 89.25, "gamma": 62.67}, "sites": [["Cu", "1a", 0, 0, 0], ["Ni", "1a", 0.1977, 0.5891, 0.598], ["Ni", "1a", 0.7193, 0.5607, 0.1234], ["As", "1a", 0.504, 0.9838, 0.5162], ["O", "1a", 0.1325, 0.082, 0.3036], ["O", "1a", 0.2869, 0.102, 0.7902], ["O", "1a", 0.4382, 0.4059, 0.3361], ["O", "1a", 0.5872, 0.546, 0.7653], ["O", "1a", 0.7814, 0.8149, 0.3029], ["O", "1a", 0.8929, 0.8071, 0.8034]]}}, "values": {"formation_energy_eV_per_atom": -1.15, "energy_above_hull_meV_per_atom": 72, "band_gap_eV": 0.48, "gap_is_direct": false, "least_direct_gap_eV": 0.51, "density_g_per_cm3": 6.11, "volume_Å3_per_atom": 9.56, "magnetic_order": "antiferromagnetic", "kind_of_order_is_decided_in_this_method": true, "net_moment_μB_per_formula_unit": 0.0, "dimensions_of_bonding": 3, "is_polar": true, "nearest_neighbours_Å": {"As–O": 1.8, "Cu–O": 1.95, "Ni–O": 1.99}, "neighbours": {"Cu": "6 O (3 at 1.95 and 3 at 2.14 Å) [CuO₆ octahedron, angles 80 to 100°]", "Ni1": "6 O (3 at 1.99 and 3 at 2.03 Å) [NiO₆ octahedron, angles 79 to 103°]", "Ni2": "6 O (3 at 2.02 and 3 at 2.08 Å) [NiO₆ octahedron, angles 75 to 103°]", "As": "6 O (3 at 1.80 and 3 at 1.92 Å) [AsO₆ octahedron, angles 82 to 98°]", "O1": "1 As at 1.92 Å, 1 Cu at 1.95 Å and 2 Ni at 1.99 and 2.08 Å", "O2": "1 As at 1.80 Å, 2 Ni at 2.02 and 2.03 Å and 1 Cu at 2.14 Å"}, "shortest_distances_of_other_pairs_Å": {"Cu–Ni": 2.72, "Ni–Ni": 3.58}, "lowest_mixture_of_other_formulas": [{"formula": "Ni3(AsO4)2", "space_group": "Cmce", "share_of_atoms": 0.406, "formation_energy_eV_per_atom": -1.414, "structure_is_from": "the Materials Project"}, {"formula": "Ni17O4(AsO6)2(AsO4)4", "space_group": "P2_1/c", "share_of_atoms": 0.344, "formation_energy_eV_per_atom": -1.373, "structure_is_from": "the Materials Project"}, {"formula": "Cu3O4", "space_group": "P2_1/c", "share_of_atoms": 0.233, "formation_energy_eV_per_atom": -0.753, "structure_is_by_analogy": true}, {"formula": "O2", "share_of_atoms": 0.017}], "energy_above_that_mixture_meV_per_atom": 72}, "notes_on_the_results": {"notes": ["The crystal's relaxation began in space group P1 with 10 atoms in the primitive cell, and ended within 0.03 Å of the higher symmetry of space group R3.", "Through its 6 O, Cu shares a face with 1 Ni, edges with 3 Ni, and corners with 3 Ni and 6 As. Through its 6 O, Ni1 shares a face with 1 Cu, edges with 3 As, and corners with 3 Cu and 6 Ni (Ni–O–Ni 124 to 130°). Through its 6 O, Ni2 shares a face with 1 As, edges with 3 Cu, and corners with 6 Ni (Ni–O–Ni 124 to 130°) and 3 As. Through its 6 O, As shares a face with 1 Ni, edges with 3 Ni, and corners with 6 Cu and 3 Ni.", "Occupations of the d shells' natural orbitals, out of 1 for each spin, with U = 2.4 eV on Ni: Ni1, majority 1.00, 0.99 × 2, 0.96 × 2 and minority 0.99 × 3, 0.18 × 2; Ni2, majority 1.00 × 2, 0.99 × 3 and minority 0.99 × 3, 0.15 × 2.", "The electrons with a U may settle in several states, and this is the lowest that a search found in this cell.", "The crystal has moments on Cu, which has no U, and in our tests on such compounds the gap in r²SCAN+U was typically a third of HSE06's."]}, "run_times": {"relaxation_and_ground_state": ["The learned potential PET-OMat, first guess at the structure, which DFT may not use (10 atoms): 13 s on 4 vCPUs (AMD EPYC).", "r²SCAN+U single point, 9 runs: from 12 s (20 atoms, 32 k-points, spin-polarised, light settings) to 2.0 min (10 atoms, 432 k-points, spin-polarised) on 4 vCPUs (AMD EPYC), summing to 7.0 min.", "r²SCAN+U single point, 53 runs (spin-polarised): from 12 s (10 atoms, 216 k-points, light settings) to 39 s (20 atoms, 216 k-points) on 16 vCPUs (AMD EPYC), summing to 21 min.", "r²SCAN+U search for the lowest filling of the orbitals, 3 runs (spin-polarised, light settings): from 24 s (20 atoms, 16 k-points) to 2.4 min (10 atoms, 3×3×3 k-mesh) on 4 vCPUs (AMD EPYC), summing to 3.5 min.", "r²SCAN+U relaxation, 10 runs (spin-polarised): from 39 s (10 atoms, 6×6×6 k-mesh, 7 steps) to 3.0 min (10 atoms, 392 k-points, 13 steps) on 16 vCPUs (AMD EPYC), summing to 13 min.", "r²SCAN+U single point with band energies, 2 runs (20 atoms, 216 k-points, spin-polarised): 31 s (bands at 39 k-points) and 96 s (bands at 144 k-points) on 16 vCPUs (AMD EPYC).", "Together these used 11 vCPU-hours."]}}